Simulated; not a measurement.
{"formula": "La2Mo2O9", "space_group": "P1", "property": "effective masses", "method": {"name": "r²SCAN without spin–orbit coupling or phonons, as the bare bands' conductivity masses, averaged over each edge's carriers at 300 K", "program": "The DFT code and BoltzTraP2 26.3.1"}, "notes": ["A carrier's mass is the harmonic mean over directions.", "The distance to the next band is the least at one k-point, among the states within 0.1 eV of the edge.", "Values are capped at 50 mₑ. A heavier mass is only rough, and the interpolation's noise can make it far too light.", "The remaining notes are on the crystal's structure and ground state.", "In a wide-gap oxide of Ti, V, Nb, Ta, Mo or W, the gap in r²SCAN is typically 0 to 15% below the measured edge of absorption, by our tests."], "caution": "Some of these results are doubtful; see the notes after them.", "structure": {"cell": {"a": 7.049, "b": 7.21, "c": 7.323, "alpha": 93.56, "beta": 90.48, "gamma": 88.6}, "sites": [["La", "1a", 0, 0, 0], ["La", "1a", 0.2243, 0.4189, 0.3032], ["La", "1a", 0.5139, 0.2349, 0.8321], ["La", "1a", 0.744, 0.7601, 0.5812], ["Mo", "1a", 0.0463, 0.4173, 0.7728], ["Mo", "1a", 0.1914, 0.9126, 0.4744], ["Mo", "1a", 0.5294, 0.7876, 0.0215], ["Mo", "1a", 0.7017, 0.2966, 0.3609], ["O", "1a", 0.0478, 0.0057, 0.6553], ["O", "1a", 0.1965, 0.3296, 0.9676], ["O", "1a", 0.212, 0.0704, 0.3015], ["O", "1a", 0.2578, 0.3506, 0.6272], ["O", "1a", 0.3657, 0.681, 0.1657], ["O", "1a", 0.3533, 0.9614, 0.9479], ["O", "1a", 0.4094, 0.8444, 0.5642], ["O", "1a", 0.5364, 0.256, 0.1753], ["O", "1a", 0.5798, 0.5974, 0.8576], ["O", "1a", 0.5673, 0.4993, 0.4459], ["O", "1a", 0.6667, 0.1195, 0.5116], ["O", "1a", 0.7178, 0.8383, 0.1839], ["O", "1a", 0.7033, 0.9432, 0.8522], ["O", "1a", 0.8563, 0.2843, 0.8597], ["O", "1a", 0.9132, 0.2711, 0.2247], ["O", "1a", 0.9069, 0.4335, 0.5476], ["O", "1a", 1.02, 0.6583, 0.8346], ["O", "1a", 1.0519, 0.7246, 0.3853]], "relaxed_in": "r²SCAN", "starting_structure": "a calculated one from the Materials Project"}, "values": {"electron_mass_mₑ": 5.7, "electron_masses_by_direction_mₑ": {"at 9° from c": 2.6, "at 9° from a": 7.0, "normal to the ac plane": "over 50"}, "electron_density_of_states_mass_mₑ": 6.9, "effective_density_of_conduction_states_at_300_K_per_cm3": 4.6e+20, "conduction_bottom_at": "Γ", "distance_to_the_next_conduction_band_eV": 0.11, "hole_mass_mₑ": 3.4, "hole_masses_by_direction_mₑ": {"at 2° from a": 1.3, "at 10° from b": 15, "at 10° from the normal to the ab plane": 21}, "hole_density_of_states_mass_mₑ": 4.8, "effective_density_of_valence_states_at_300_K_per_cm3": 2.6e+20, "valence_top_at": "Γ", "distance_to_the_next_valence_band_eV": 0.11}, "ground_state": {"method": "r²SCAN", "program": "dft", "energy_above_hull_meV_per_atom": 18, "magnetic_order": "none"}, "notes_on_the_results": {"notes": ["Electrons, whose edge lies at Γ: 2.63 mₑ at 9° from c, 6.96 at 9° from a and 140 normal to the ac plane, with a harmonic mean of 5.65. Their density-of-states mass, with all bands and valleys, is 6.91 mₑ. At the edge's own wavevector, the next band lies 0.39 eV higher. Among the states within 0.1 eV of the edge, that vertical distance falls to about 0.11 eV.", "The remaining notes are on the crystal's structure and ground state.", "The crystal's relaxation moved far from the starting structure.", "Another structure of this formula, one built by analogy in space group P-1, lies 18 meV per atom below the crystal."], "on_the_method": {"known_error": "We have no test on bands as narrow as its electrons' and holes', whose masses depend strongly on the functional, and whose real carriers often hop as small polarons."}}, "run_times": {"this_property": ["r²SCAN single point with band energies, 5 runs (26 atoms, 36 k-points): from 32 s (bands at 74 k-points) to 96 s (bands at 320 k-points) on 16 vCPUs (AMD EPYC), summing to 5.4 min.", "BoltzTraP2, band interpolation and Boltzmann transport (26 atoms, 9 bands, 475 irreducible k-points): 8 s on 4 vCPUs (AMD EPYC).", "Together these used 87 vCPU-minutes."]}}